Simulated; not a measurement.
{"formula": "Y2Ir5GaB2", "space_group": "P4/mbm", "property": "relaxed structure and formation energy", "method": {"name": "r²SCAN", "program": "our DFT code", "known_error": "On alloys and other crystals with few anions or none in our tests, it missed measured formation enthalpies by 0.05 eV per atom and volumes by 1.5% on average. Its competing phases and elements may have used any of our builds. Put on one zero, their energies agreed within 0.13 meV per atom in nine of ten, but about one magnetic run in fifty ended in another state."}, "notes": ["A learned potential took the relaxation's first steps, and DFT finished it. No distortion of lower symmetry was looked for, except any that an order of spins or orbitals brings, so the crystal may be unstable against one.", "The values with spin–orbit coupling rest on a further run, with no atom moved. All the others leave it out. In our tests on six compounds, our DFT code and VASP differed by 0.01 eV per atom on average in the coupling's effect on the formation energy.", "The hull is built from a list of measured and predicted phases of these elements, in the same method. Most of those were relaxed by a learned potential and then loosely by DFT, which in a few left the potential's cell as it was.", "In our tests the cohesive energies of 22 transition metals missed by 0.4 eV per atom on average, and a compound carries its elements' errors in proportion.", "The states at the Fermi level are averaged over about 0.1 eV.", "A label such as Ir1 counts that element's sites, in the structure's order.", "Our list of phases has no other structure of this formula, so none was compared."], "structure": {"cell": {"a": 9.552, "c": 3.141}, "sites": [["Y", "4g", 0.1771, 0.6771, 0], ["Ir", "2c", 0, 0.5, 0.5], ["Ir", "8j", 0.0684, 0.2195, 0.5], ["Ga", "2a", 0, 0, 0], ["B", "4g", 0.3781, 0.8781, 0]], "relaxed_in": "r²SCAN", "before_relaxation": {"source": "a calculated one from the Alexandria database", "space_group": "P4/mbm", "cell": {"a": 9.606, "c": 3.178}, "sites": [["Y", "4g", 0.177, 0.677, 0], ["Ir", "2c", 0, 0.5, 0.5], ["Ir", "8j", 0.0685, 0.2196, 0.5], ["Ga", "2a", 0, 0, 0], ["B", "4g", 0.3782, 0.8782, 0]]}}, "values": {"formation_energy_eV_per_atom": -0.795, "energy_above_hull_meV_per_atom": 15, "cohesive_energy_eV_per_atom": 6.7, "band_gap_eV": 0.0, "states_at_fermi_level_per_eV_per_atom": 0.21, "unenhanced_sommerfeld_coefficient_mJ_per_K2_per_mol_of_atoms": 0.5, "density_g_per_cm3": 14.26, "volume_Å3_per_atom": 14.33, "magnetic_order": "none", "formation_energy_with_spin_orbit_eV_per_atom": -0.771, "band_gap_with_spin_orbit_eV": 0.0, "states_at_fermi_level_with_spin_orbit_per_eV_per_atom": 0.22, "dimensions_of_bonding": 3, "is_polar": false, "nearest_neighbours_Å": {"Ir–B": 2.24, "Ir–Ga": 2.7, "Y–B": 2.72}, "neighbours": {"Y": "3 B (1 at 2.72 and 2 at 2.90 Å), 10 Ir (2 at 2.86, 4 at 2.92 and 4 at 2.99 Å) and 2 Y at 3.14 Å", "Ir1": "4 B at 2.28 Å, 4 Ir at 2.76 Å and 4 Y at 2.86 Å", "Ir2": "2 B at 2.24 Å (89° apart), 2 Ga at 2.70 Å, 6 Ir at 2.76 to 3.14 Å and 4 Y (2 at 2.92 and 2 at 2.99 Å)", "Ga": "8 Ir at 2.70 Å and 2 Ga at 3.14 Å", "B": "6 Ir (4 at 2.24 and 2 at 2.28 Å) and 3 Y (1 at 2.72 and 2 at 2.90 Å)"}, "shortest_distances_of_other_pairs_Å": {"Y–Ga": 3.52}, "lowest_mixture_of_other_formulas": [{"formula": "Y3Ir8B6", "space_group": "Fmmm", "share_of_atoms": 0.567, "formation_energy_eV_per_atom": -0.811, "structure_is_by_analogy": true}, {"formula": "Y4Ir9Ga5", "space_group": "R-3m", "share_of_atoms": 0.2, "formation_energy_eV_per_atom": -0.817, "structure_is_from": "our own calculations"}, {"formula": "Y3Ir7Ga2", "space_group": "R-3m", "share_of_atoms": 0.133, "formation_energy_eV_per_atom": -0.814, "structure_is_by_analogy": true}, {"formula": "Y2Ir5Ga2", "space_group": "R-3m", "share_of_atoms": 0.1, "formation_energy_eV_per_atom": -0.784, "structure_is_from": "our own calculations"}], "energy_above_that_mixture_meV_per_atom": 15}, "notes_on_the_results": {"notes": ["The formation energy is relative to hcp Y (ferromagnetic in r²SCAN, unlike the real metal; the moments lower that metal by about 40 meV per Y atom), fcc Ir, α-Ga and α-rhombohedral B.", "No lower state came from starting with parallel spins.", "It has no gap, as the valence and conduction bands overlap, by at least 0.52 eV.", "With spin–orbit coupling it has no gap, as the valence and conduction bands overlap by at least 0.41 eV. Without it there is none, as they overlap by at least 0.52 eV. The two overlaps come from different k-points, so a change in them needn't all be the coupling's."]}, "run_times": {"relaxation_and_ground_state": ["The learned potential PET-MAD, first guess at the structure, which DFT may not use (20 atoms): 9 s on 4 vCPUs (AMD EPYC).", "Our DFT code, r²SCAN single point, 4 runs (20 atoms): from 12 s (32 k-points, spin-polarised) to 37 s (108 k-points, spin-polarised, light settings) on 4 vCPUs (AMD EPYC), summing to 77 s.", "Our DFT code, r²SCAN single point (20 atoms, 324 k-points): 16 s on 16 vCPUs (AMD EPYC).", "Our DFT code, r²SCAN relaxation (20 atoms, 126 k-points, 6 steps): 12 s on 16 vCPUs (AMD EPYC).", "Our DFT code, r²SCAN single point with band energies, 2 runs (20 atoms, 144 k-points): 11 s (bands at 108 k-points) and 38 s (bands at 290 k-points) on 16 vCPUs (AMD EPYC).", "Our DFT code, r²SCAN single point with band energies (20 atoms, 144 k-points, bands at 10 k-points): 18 s on 4 vCPUs (AMD EPYC).", "Our DFT code, r²SCAN single point with density of states (20 atoms, 81 k-points, 648-point k-mesh for the density of states): 20 s on 16 vCPUs (AMD EPYC).", "Our DFT code, r²SCAN+SOC single point with density of states (20 atoms, 81 k-points, 648-point k-mesh for the density of states): 42 s on 16 vCPUs (AMD EPYC).", "Our DFT code, r²SCAN+SOC single point with band energies (20 atoms, 81 k-points, bands at 13 k-points): 23 s on 16 vCPUs (AMD EPYC).", "Together these used 50 vCPU-minutes."]}}